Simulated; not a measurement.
{"formula": "Li2MnO3", "space_group": "C2/m", "property": "orbital make-up of the electronic states", "method": {"name": "r²SCAN+U (U = 1.7 eV on Mn), with Löwdin's projections of the states", "program": "our DFT code", "known_error": "In our tests on eleven compounds of Cr to Ni, VASP's U, which acts on other orbitals than our DFT code's, gave the d states 1 to 9 points more of the valence edge, in one made the lowest empty state another band's, and moved the d states' centre up by up to 0.4 eV and the anion's p down by up to 0.6 in the five where those were compared, while another choice of orbitals often changes a share by 10 to 60% of itself."}, "notes": ["Our DFT code projects the states on free atoms' orbitals, made orthogonal by Löwdin's method, and our own script averages over energy, so counts and shares are approximate.", "A shell's centre is the mean energy of the middle 80% of its filled states, over all its element's atoms, and its marks are the means around their 10% and 90% points. Its count includes its share of the bonds, so a formally empty shell has one too.", "What a shell has below the lowest energy that is counted, as in the 2s bands of N, O and F, is left out, so its count can be short.", "Energies are from the valence-band top, and states are counted down to −12 eV. A shell may have gaps between its marks, so its centre is a mean and needn't be a level. Weight in a distant band can pull a mark far out, and the centre too.", "The U lowers the filled states of the shell that it acts on and raises the empty ones, so these figures depend on its size.", "The shares of the highest filled and the lowest empty state are means over any states that are degenerate with them. Those within 0.3 eV can differ, since a flatter band nearby can outweigh that state.", "The rest of the states lies in shells that aren't named, such as most elements' outer s, or in no orbital, as between the atoms. Most metals' empty p shells aren't projected on, so their neighbours' counts and shares take in part of that weight.", "The remaining notes are on the crystal's structure and ground state.", "In our tests on oxides, the gap in r²SCAN with a U missed measured ones by 0.5 eV on average, and was about as often too wide as too narrow.", "r²SCAN+U can choose the wrong magnetic order, or give one to a crystal that really has none."], "caution": "The crystal's structure or ground state is in some doubt; see the notes after the results.", "values": {"filled_shells": {"Mn 3d": {"electrons_per_atom": 4.8, "centre_eV": -3.52, "lower_mark_eV": -5.5, "upper_mark_eV": -0.8}, "O 2p": {"electrons_per_atom": 5.1, "centre_eV": -2.31, "lower_mark_eV": -4.6, "upper_mark_eV": -0.5}}, "shares_within_0.3_eV_of_the_valence_band_top_percent": {"O 2p": 84, "Mn 3d": 15, "the rest": 2}, "shares_within_0.3_eV_of_the_conduction_band_bottom_percent": {"Mn 3d": 54, "O 2p": 38, "the rest": 8}, "shares_of_the_highest_filled_state_percent": {"O 2p": 73, "Mn 3d": 25, "the rest": 3}, "shares_of_the_lowest_empty_state_percent": {"Mn 3d": 55, "O 2p": 34, "the rest": 10}}, "structure": {"cell": {"a": 4.919, "b": 8.507, "c": 5, "beta": 109.42}, "sites": [["Li", "2a", 0, 0, 0], ["Li", "2d", 0, 0.5, 0.5], ["Li", "4g", 0, 0.3389, 0], ["Mn", "4h", 0, 0.1671, 0.5], ["O", "4i", 0.2191, 0, 0.7272], ["O", "8j", 0.2461, 0.1785, 0.2761]], "relaxed_in": "r²SCAN+U (U = 1.7 eV on Mn)", "starting_structure": "a measured one from the Crystallography Open Database"}, "ground_state": {"method": "r²SCAN+U", "program": "our DFT code", "energy_above_hull_meV_per_atom": 0, "magnetic_order": "antiferromagnetic", "kind_of_order_is_decided_in_this_method": false}, "notes_on_the_results": {"notes": ["The remaining notes are on the crystal's structure and ground state.", "The magnetic order is undecided, since the lowest states are too close to rank with confidence.", "The gap depends on the order: in r²SCAN+U and on the same k-points, another state, with a net moment of 3.0 μB per formula unit, has a gap that is 0.29 eV narrower."]}, "run_times": {"this_property": ["Our DFT code, r²SCAN+U single point with density of states (24 atoms, 108 k-points, 1,014-point k-mesh for the density of states, spin-polarised): 51 s on 16 vCPUs (AMD EPYC)."]}}